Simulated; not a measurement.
{"formula": "SnGe3Se4", "space_group": "Pm", "property": "band gap", "method": {"name": "HSE06, without phonons or spin–orbit coupling, but for the values that name the coupling", "program": "dft", "known_error": "In our tests on 150 semiconductors to which it gave 1 to 4 eV, HSE06 missed the measured gap by 0.3 eV on average, and was up to about 1 eV too narrow in ionic ones."}, "notes": ["HSE06's band edges were sought on its k-mesh, at points where the ground state's bands lie at or near their edges, and where its own levels pointed to a narrower gap. So a place that symmetry doesn't fix is usually taken from those bands, and is only rough.", "The change that spin–orbit coupling makes to the gap is from HSE06 made self-consistent with it.", "In our tests on 16 gaps under 4 eV, HSE06 with the coupling was 0.2 eV narrower than measured on average, and it can be 1 eV narrower in an ionic crystal.", "Coordinates of k are in the reciprocal axes of the conventional cell."], "structure": {"cell": {"a": 4.566, "b": 3.876, "c": 11.079, "beta": 90.21}, "sites": [["Sn", "1a", 0, 0, 0], ["Ge", "1a", 0.2715, 0, 0.5082], ["Ge", "1b", 0.5188, 0.5, 0.265], ["Ge", "1b", 0.7759, 0.5, 0.757], ["Se", "1a", 0.4085, 0, 0.7345], ["Se", "1a", 0.8878, 0, 0.2455], ["Se", "1b", 0.4122, 0.5, 0.0387], ["Se", "1b", 0.9045, 0.5, 0.5341]], "relaxed_in": "r²SCAN+rVV10", "starting_structure": "a calculated one from the Open Quantum Materials Database"}, "values": {"band_gap_eV": 1.19, "gap_type": "indirect", "valence_top_at": "near k = (0.4, 0, −0.33)", "conduction_bottom_at": "near k = (0, 0.38, 0)", "least_direct_gap_eV": 1.41, "least_direct_gap_at": "Γ", "band_gap_with_spin_orbit_eV": 1.14, "least_direct_gap_with_spin_orbit_eV": 1.37}, "ground_state": {"method": "r²SCAN+rVV10", "program": "dft", "energy_above_hull_meV_per_atom": 30, "band_gap_eV": 0.98, "band_gap_with_spin_orbit_eV": 0.93, "magnetic_order": "none"}, "run_times": {"this_property": ["HSE06 single point with band energies, 2 runs (8 atoms): 13 s (18 k-points, bands at 2 k-points) and 32 s (72 k-points, bands at 9 k-points) on 16 vCPUs (AMD EPYC).", "HSE06+SOC single point with band energies (8 atoms, 18 k-points, bands at 2 k-points): 70 s on 16 vCPUs (AMD EPYC).", "Together these used 31 vCPU-minutes."]}}